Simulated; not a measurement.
{"material": "amorphous Y₂O₃ on monolayer WSe₂", "family": "amorphous insulators on monolayer channels", "design": {"channel": "WSe2", "host": "Y", "guest": null, "share": 0.2, "nitrogen": 0}, "what": "one periodic stack of amorphous Y₂O₃ and monolayer WSe₂, with two interfaces", "formula": "W12Y46H8O73Se24", "method": "A stack is periodic, with one perfect trigonal prismatic sheet of 12 formula units between the two faces of a film of the insulator. The film was melted and quenched alone by the learned potential PET-MAD, with every mass set to 25 u, and four hydrogens on each face, which extra anions balance (two H₂O in an oxide). Restraints kept it within 21 Å, the anions apart, and each hydrogen on an anion near its face. That potential, with D3's dispersion, laid the sheet on the film and set the stack's height. Then r²SCAN+rVV10 relaxed its atoms for up to about eight steps at Γ, and r²SCAN at one other k-point lined up the sheet and the film's middle by the potentials at their atoms. The insulator's edges are medians over 6 cells of the glass alone, which PET-MAD quenched and r²SCAN relaxed. They are from PBE0 with 1/ε∞ of exact exchange, in one snapshot of PET-MAD's zero-point and 300 K vibrations. The sheet is cut from the 2H crystal, as r²SCAN+rVV10 relaxes that. Its edges are the free sheet's in HSE06, each moved as spin–orbit coupling moves r²SCAN's. The code is our DFT code, but for the crystal, the spin–orbit shifts and the glass's ε∞, which are VASP's.", "check_against_measurements": {"summary": "This method failed its check, against 20 barriers for holes by photoemission on MoS₂ and WS₂ of one or more layers. A change of insulator was 1.31 eV off (root mean square), where 0.5 was allowed and predicting no change gives 1.28. The values were 1.0 eV off, and the worst, one each of TiO₂ and ZnO, 2.5 eV. Three changes of channel on silica were 0.95 eV off, against 0.57. Six conduction edges by internal photoemission were from 0.4 eV too low to 1.4 eV too high. These figures are from before hydrogen was tethered to the anions in the melt. The channel's gap, which the barrier for electrons subtracts, is unchecked, as are the density, the permittivity and the bonds.", "properties": {}}, "caveats": ["The barriers rest on the dipoles of the film's faces, which the potential and the assumed amount of hydrogen set, and the standard errors leave that out. The potential feels no long-range field, and nothing keeps a film unpolarised. So a stack's barriers are for the film's middle, between faces whose own can differ by 2 eV. An insulator that is grown on a sheet may meet it quite differently, and its screening of the sheet's gap isn't included.", "A stack has a gap if r²SCAN gives it over 0.3 eV at its one k-point. The others are averaged in, and the mean is unsound if they are the majority.", "By our own rule, a cell is partly crystallised if its cations' strongest Bragg peak is over half a perfect crystal's. Glassy ones have 0.15 to 0.4 of it, and some lie between.", "The hybrid's gaps of these glasses can miss those of real films by about 2 eV either way. Silica's is 9.9 eV against a measured 8.9 (Afanas'ev and Stesmans, 2000).", "The quick quench leaves defects in some films, such as molecules of water, or silicon with under four anions."], "this_stack": {"electron_barrier_ev": 2.837, "hole_barrier_ev": 0.863, "r2scan_gap_at_one_k_point_ev": 1.288}, "mean_of_all_stacks": {"electron_barrier_ev": 2.55, "hole_barrier_ev": 1.151, "percent_with_a_gap": 100.0}, "partly_crystallised": false, "strongest_bragg_peak_of_the_cations": 0.283, "closest_pair_across_without_hydrogen": {"atoms": "Se–O", "angstrom": 3.07}, "hydrogens_on_no_anion": 0, "quench_ps": 13.8, "structure_from_learned_potential": {"lattice_angstrom": [[11.424, 0.0, 0.0], [-5.712, 9.894, 0.0], [0.0, 0.0, 24.799]], "sites_fractional": [["W", 0.1707, 0.6769, 0.0586], ["Se", 0.8368, 0.3405, 0.9914], ["Se", 0.8367, 0.3429, 0.1247], ["W", 0.3364, 0.0081, 0.0595], ["Se", 0.0043, 0.6758, 0.991], ["Se", 0.0026, 0.6751, 0.1248], ["W", 0.1698, 0.1739, 0.0583], ["Se", 0.8365, 0.8416, 0.9917], ["Se", 0.8369, 0.8411, 0.1251], ["W", 0.3388, 0.5097, 0.0584], ["Se", 0.0033, 0.1743, 0.9913], ["Se", 0.0038, 0.1756, 0.1254], ["W", 0.5035, 0.8418, 0.0598], ["Se", 0.1714, 0.5095, 0.9914], ["Se", 0.1703, 0.5087, 0.124], ["W", 0.5051, 0.342, 0.0583], ["Se", 0.1709, 0.008, 0.9914], ["Se", 0.1694, 0.0084, 0.1261], ["W", 0.6692, 0.6751, 0.059], ["Se", 0.3373, 0.3417, 0.9914], ["Se", 0.3385, 0.3412, 0.1241], ["W", 0.8369, 0.0083, 0.0588], ["Se", 0.504, 0.6766, 0.9917], ["Se", 0.5031, 0.6747, 0.1263], ["W", 0.67, 0.1742, 0.0589], ["Se", 0.338, 0.8428, 0.9926], ["Se", 0.3364, 0.8418, 0.1268], ["W", 0.8369, 0.5091, 0.0578], ["Se", 0.5031, 0.1733, 0.9921], ["Se", 0.5042, 0.1755, 0.1262], ["W", 0.0043, 0.8423, 0.0583], ["Se", 0.6702, 0.5106, 0.9918], ["Se", 0.6708, 0.508, 0.1255], ["W", 0.0032, 0.3411, 0.0581], ["Se", 0.6697, 0.0068, 0.9922], ["Se", 0.6717, 0.0094, 0.1265], ["O", 0.4491, 0.6232, 0.3557], ["Y", 0.5101, 0.6632, 0.7456], ["O", 0.1165, 0.1929, 0.4472], ["O", 0.238, 0.564, 0.6543], ["O", 0.0255, 0.6138, 0.2534], ["O", 0.5783, 0.0783, 0.7305], ["O", 0.7181, 0.1816, 0.6365], ["O", 0.6613, 0.583, 0.7613], ["O", 0.8562, 0.461, 0.4027], ["O", 0.5769, 0.8668, 0.5863], ["Y", 0.6047, 0.4817, 0.6696], ["Y", 0.6421, 0.0323, 0.3792], ["Y", 0.5921, 0.4006, 0.8098], ["O", 0.0734, 0.4441, 0.3312], ["Y", 0.345, 0.8962, 0.4371], ["O", 0.0717, 0.4256, 0.8558], ["O", 0.581, 0.1443, 0.526], ["O", 0.3556, 0.2646, 0.3267], ["O", 0.2569, 0.0356, 0.697], ["Y", 0.3491, 0.7441, 0.5932], ["O", 0.5652, 0.6277, 0.2601], ["O", 0.9958, 0.6875, 0.4995], ["O", 0.4166, 0.9127, 0.6514], ["Y", 0.3085, 0.4328, 0.6089], ["Y", 0.1416, 0.8679, 0.5492], ["O", 0.4969, 0.1217, 0.39], ["O", 0.1354, 0.1955, 0.7622], ["Y", 0.7278, 0.331, 0.5706], ["Y", 0.6347, 0.3515, 0.4176], ["O", 0.2601, 0.0175, 0.4749], ["Y", 0.9322, 0.0011, 0.4872], ["O", 0.1362, 0.2453, 0.6377], ["O", 0.9954, 0.0921, 0.8519], ["Y", 0.8859, 0.6541, 0.7462], ["O", 0.6043, 0.0301, 0.2795], ["Y", 0.158, 0.8151, 0.3076], ["O", 0.6962, 0.3828, 0.8844], ["O", 0.8434, 0.1925, 0.7826], ["O", 0.672, 0.4099, 0.502], ["O", 0.6479, 0.1127, 0.8687], ["O", 0.8614, 0.028, 0.6712], ["O", 0.9857, 0.9212, 0.5786], ["Y", 0.2936, 0.4175, 0.4766], ["O", 0.2789, 0.6705, 0.278], ["Y", 0.249, 0.6118, 0.3688], ["O", 0.7263, 0.8033, 0.5083], ["O", 0.6383, 0.3637, 0.3165], ["Y", 0.1224, 0.4763, 0.2465], ["O", 0.6638, 0.888, 0.7706], ["Y", 0.4863, 0.1394, 0.3005], ["O", 0.3834, 0.7675, 0.8648], ["O", 0.3235, 0.9603, 0.7936], ["Y", 0.4187, 0.2036, 0.5283], ["O", 0.1309, 0.9876, 0.3439], ["O", 0.6784, 0.6092, 0.5975], ["O", 0.2897, 0.0192, 0.2621], ["O", 0.5152, 0.2804, 0.7344], ["Y", 0.1793, 0.3791, 0.7152], ["Y", 0.0901, 0.5596, 0.5054], ["O", 0.1428, 0.4643, 0.4384], ["O", 0.1518, 0.7524, 0.6212], ["O", 0.6659, 0.5672, 0.4028], ["Y", 0.2562, 0.1411, 0.4059], ["O", 0.8056, 0.2224, 0.3452], ["O", 0.537, 0.8905, 0.4473], ["Y", 0.3063, 0.1347, 0.7746], ["Y", 0.8865, 0.0211, 0.7655], ["O", 0.6064, 0.7463, 0.6725], ["Y", 0.8628, 0.4326, 0.3153], ["O", 0.8551, 0.074, 0.5523], ["Y", 0.6132, 0.56, 0.5156], ["O", 0.2145, 0.3403, 0.239], ["Y", 0.5191, 0.9541, 0.8051], ["O", 0.8146, 0.0854, 0.4411], ["O", 0.9057, 0.3253, 0.2423], ["O", 0.8004, 0.4279, 0.7898], ["O", 0.8818, 0.8539, 0.4199], ["O", 0.6969, 0.8857, 0.3413], ["O", 0.2464, 0.5224, 0.5455], ["O", 0.9622, 0.8708, 0.7266], ["O", 0.8225, 0.511, 0.6785], ["O", 0.3736, 0.2965, 0.8369], ["Y", 0.18, 0.1378, 0.2761], ["Y", 0.847, 0.3134, 0.85], ["Y", 0.2586, 0.8414, 0.7149], ["O", 0.4044, 0.389, 0.5455], ["Y", 0.9059, 0.9013, 0.3353], ["Y", 0.2121, 0.6234, 0.8133], ["Y", 0.9226, 0.676, 0.4162], ["O", 0.9371, 0.725, 0.3273], ["O", 0.382, 0.7625, 0.7551], ["Y", 0.7538, 0.8255, 0.5994], ["O", 0.9431, 0.9926, 0.2446], ["Y", 0.4993, 0.7903, 0.2906], ["O", 0.4045, 0.8591, 0.3533], ["Y", 0.0833, 0.0269, 0.6547], ["Y", 0.6226, 0.9507, 0.6762], ["O", 0.2722, 0.7779, 0.5157], ["Y", 0.7667, 0.2812, 0.723], ["Y", 0.6289, 0.7526, 0.4218], ["O", 0.4046, 0.4605, 0.6884], ["O", 0.5537, 0.3122, 0.6133], ["O", 0.0832, 0.6534, 0.7466], ["Y", 0.6537, 0.0016, 0.5179], ["Y", 0.1827, 0.3058, 0.8419], ["Y", 0.4571, 0.1235, 0.6578], ["O", 0.2862, 0.492, 0.788], ["O", 0.9529, 0.421, 0.5746], ["O", 0.004, 0.1422, 0.3271], ["Y", 0.9269, 0.2118, 0.6191], ["O", 0.153, 0.7359, 0.3937], ["O", 0.473, 0.5994, 0.4694], ["O", 0.4219, 0.3133, 0.4449], ["Y", 0.8337, 0.1291, 0.2712], ["Y", 0.5225, 0.484, 0.3299], ["O", 0.2871, 0.07, 0.5907], ["O", 0.9796, 0.3533, 0.6913], ["Y", 0.0315, 0.5471, 0.6519], ["Y", 0.9891, 0.2631, 0.394], ["H", 0.604, 0.6237, 0.2263], ["H", 0.9649, 0.6222, 0.229], ["H", 0.9194, 0.9372, 0.2126], ["H", 0.2896, 0.3764, 0.2142], ["H", 0.5987, 0.1261, 0.8973], ["H", 0.3852, 0.7768, 0.9034], ["H", 0.9502, 0.0522, 0.8853], ["H", 0.6453, 0.3497, 0.9171]]}, "structure_after_r2scan": {"lattice_angstrom": [[11.424, 0.0, 0.0], [-5.712, 9.894, 0.0], [0.0, 0.0, 24.799]], "sites_fractional": [["W", 0.1986, 0.7427, 0.06], ["Se", 0.8649, 0.4068, 0.9922], ["Se", 0.865, 0.411, 0.1271], ["W", 0.3627, 0.073, 0.0612], ["Se", 0.0332, 0.7422, 0.9914], ["Se", 0.0304, 0.7424, 0.1263], ["W", 0.1986, 0.242, 0.0596], ["Se", 0.8645, 0.9085, 0.9915], ["Se", 0.8631, 0.9062, 0.1239], ["W", 0.365, 0.5747, 0.0597], ["Se", 0.0322, 0.2427, 0.9919], ["Se", 0.0311, 0.2411, 0.1269], ["W", 0.5308, 0.9086, 0.0605], ["Se", 0.1978, 0.5751, 0.9926], ["Se", 0.1983, 0.5751, 0.1268], ["W", 0.5324, 0.4093, 0.0592], ["Se", 0.2, 0.076, 0.9921], ["Se", 0.1957, 0.0748, 0.1279], ["W", 0.6962, 0.7394, 0.0583], ["Se", 0.3649, 0.4088, 0.9918], ["Se", 0.3667, 0.4085, 0.1265], ["W", 0.8648, 0.0759, 0.0592], ["Se", 0.5298, 0.7422, 0.9923], ["Se", 0.532, 0.7414, 0.1272], ["W", 0.6992, 0.2418, 0.0607], ["Se", 0.3649, 0.9092, 0.9928], ["Se", 0.3641, 0.9074, 0.1286], ["W", 0.8645, 0.5755, 0.0583], ["Se", 0.529, 0.238, 0.9945], ["Se", 0.5313, 0.2423, 0.1278], ["W", 0.0326, 0.909, 0.0586], ["Se", 0.6975, 0.5742, 0.9906], ["Se", 0.6988, 0.5753, 0.1264], ["W", 0.0307, 0.408, 0.0598], ["Se", 0.6973, 0.0749, 0.993], ["Se", 0.6994, 0.0748, 0.128], ["O", 0.4309, 0.6, 0.3618], ["Y", 0.5048, 0.6445, 0.7441], ["O", 0.1136, 0.1803, 0.443], ["O", 0.2344, 0.5446, 0.6514], ["O", 0.0148, 0.5962, 0.2508], ["O", 0.5767, 0.06, 0.7307], ["O", 0.7145, 0.1646, 0.6375], ["O", 0.652, 0.5592, 0.7601], ["O", 0.8504, 0.446, 0.4015], ["O", 0.5718, 0.8469, 0.5871], ["Y", 0.6004, 0.4675, 0.6685], ["Y", 0.63, 0.0142, 0.3789], ["Y", 0.5804, 0.3785, 0.809], ["O", 0.0594, 0.4257, 0.3296], ["Y", 0.3368, 0.8796, 0.4379], ["O", 0.0662, 0.4087, 0.8578], ["O", 0.5678, 0.1149, 0.5333], ["O", 0.3465, 0.2401, 0.3179], ["O", 0.2499, 0.0131, 0.699], ["Y", 0.3423, 0.7261, 0.5924], ["O", 0.5337, 0.592, 0.2649], ["O", 0.9837, 0.6664, 0.4993], ["O", 0.4105, 0.8929, 0.6522], ["Y", 0.3077, 0.4144, 0.6033], ["Y", 0.1301, 0.8455, 0.5497], ["O", 0.4818, 0.1042, 0.3894], ["O", 0.1285, 0.1745, 0.7591], ["Y", 0.7172, 0.3095, 0.5734], ["Y", 0.6322, 0.3337, 0.4165], ["O", 0.2578, 0.0089, 0.4749], ["Y", 0.9307, 0.9909, 0.4859], ["O", 0.1349, 0.2291, 0.6345], ["O", 0.9966, 0.0641, 0.8503], ["Y", 0.8783, 0.631, 0.7467], ["O", 0.5913, 0.0108, 0.2798], ["Y", 0.1457, 0.7993, 0.3057], ["O", 0.6922, 0.3751, 0.8852], ["O", 0.8437, 0.1771, 0.7849], ["O", 0.6395, 0.3649, 0.5024], ["O", 0.6375, 0.0993, 0.8669], ["O", 0.8577, 0.0112, 0.6713], ["O", 0.9786, 0.9, 0.5803], ["Y", 0.2914, 0.4092, 0.47], ["O", 0.2674, 0.6505, 0.2778], ["Y", 0.2339, 0.5964, 0.3679], ["O", 0.7261, 0.7948, 0.5076], ["O", 0.6285, 0.348, 0.3198], ["Y", 0.1104, 0.4561, 0.246], ["O", 0.6575, 0.8677, 0.7699], ["Y", 0.4734, 0.1258, 0.2993], ["O", 0.3789, 0.7475, 0.8652], ["O", 0.3165, 0.9354, 0.7943], ["Y", 0.4091, 0.1759, 0.5328], ["O", 0.124, 0.975, 0.3417], ["O", 0.6679, 0.5854, 0.5941], ["O", 0.2772, 0.9984, 0.2585], ["O", 0.5, 0.2536, 0.737], ["Y", 0.1803, 0.362, 0.7115], ["Y", 0.0797, 0.5383, 0.5058], ["O", 0.1316, 0.4492, 0.4366], ["O", 0.1454, 0.7311, 0.62], ["O", 0.6715, 0.5591, 0.4118], ["Y", 0.2534, 0.1272, 0.4027], ["O", 0.7932, 0.2061, 0.3448], ["O", 0.5309, 0.8789, 0.4485], ["Y", 0.2922, 0.1071, 0.7771], ["Y", 0.8821, 0.9987, 0.7636], ["O", 0.6074, 0.726, 0.672], ["Y", 0.8519, 0.4158, 0.3143], ["O", 0.8534, 0.0599, 0.5517], ["Y", 0.6093, 0.538, 0.5113], ["O", 0.2087, 0.3258, 0.2348], ["Y", 0.5136, 0.9336, 0.8044], ["O", 0.8087, 0.0698, 0.4401], ["O", 0.8928, 0.3048, 0.2398], ["O", 0.7925, 0.4091, 0.7895], ["O", 0.8815, 0.844, 0.4198], ["O", 0.6871, 0.8678, 0.3422], ["O", 0.2375, 0.5023, 0.5429], ["O", 0.9551, 0.8487, 0.7286], ["O", 0.8149, 0.4877, 0.6783], ["O", 0.3609, 0.275, 0.8375], ["Y", 0.1669, 0.1173, 0.2722], ["Y", 0.8409, 0.2994, 0.8498], ["Y", 0.2511, 0.8194, 0.7148], ["O", 0.3897, 0.3586, 0.5366], ["Y", 0.8981, 0.8888, 0.336], ["Y", 0.2063, 0.6038, 0.8127], ["Y", 0.9149, 0.6627, 0.4158], ["O", 0.9269, 0.711, 0.3255], ["O", 0.3757, 0.7419, 0.7543], ["Y", 0.7492, 0.8047, 0.5981], ["O", 0.9262, 0.9731, 0.2439], ["Y", 0.4879, 0.7675, 0.2934], ["O", 0.3986, 0.838, 0.3554], ["Y", 0.0834, 0.0122, 0.654], ["Y", 0.6181, 0.9311, 0.6753], ["O", 0.2612, 0.7584, 0.5147], ["Y", 0.7669, 0.2622, 0.7234], ["Y", 0.6252, 0.7421, 0.4247], ["O", 0.3996, 0.4426, 0.6849], ["O", 0.5406, 0.291, 0.6152], ["O", 0.0757, 0.6298, 0.7457], ["Y", 0.6499, 0.9831, 0.5192], ["Y", 0.17, 0.284, 0.8381], ["Y", 0.4528, 0.1048, 0.6621], ["O", 0.2776, 0.471, 0.7864], ["O", 0.9431, 0.4013, 0.5748], ["O", 0.9927, 0.1262, 0.3249], ["Y", 0.924, 0.1948, 0.6186], ["O", 0.1442, 0.7259, 0.3919], ["O", 0.4734, 0.5925, 0.4748], ["O", 0.4198, 0.3294, 0.4216], ["Y", 0.8188, 0.1095, 0.2715], ["Y", 0.4998, 0.4542, 0.3409], ["O", 0.2733, 0.0457, 0.5935], ["O", 0.9774, 0.3344, 0.691], ["Y", 0.0263, 0.527, 0.652], ["Y", 0.9796, 0.2468, 0.3927], ["H", 0.583, 0.5901, 0.2336], ["H", 0.9493, 0.6069, 0.2302], ["H", 0.8957, 0.9069, 0.2154], ["H", 0.3056, 0.3849, 0.2357], ["H", 0.5814, 0.1087, 0.8937], ["H", 0.4057, 0.7293, 0.8999], ["H", 0.9499, 0.021, 0.8831], ["H", 0.6345, 0.3366, 0.9162]]}, "definitions": "The barrier for holes is the channel's valence edge less the insulator's, and that for electrons is the insulator's conduction edge less the channel's. By our own rule, the glass's valence edge passes over one filled level for every 20 anions, which in oxides usually puts it 0.2 to 0.7 eV under the highest, and with nitrogen can put it further. Its conduction edge passes over up to as many empty levels that are spread over fewer than ten atoms.", "run_times": ["r²SCAN and HSE06 on the channel in our DFT code, 2 runs (3 to 12 atoms): 24 to 45 s each on 16 vCPUs (AMD EPYC, Intel Xeon).", "melt, quench and vibrations of the glass with PET-MAD, 6 runs (100 atoms): 794 to 1,457 s each on 4 vCPUs (AMD EPYC, Intel Xeon).", "r²SCAN relaxation of the glass in our DFT code, 6 runs (100 atoms): 71 to 793 s each on 16 vCPUs (AMD EPYC, Intel Xeon).", "levels of the glass in our DFT code, once with HSE06 and twice with dielectric-dependent PBE0, 6 runs (100 atoms): 268 to 374 s each on 16 vCPUs (AMD EPYC, Intel Xeon).", "melt and quench of the film with PET-MAD, 16 runs (127 atoms): 957 to 2,877 s each on 4 vCPUs (AMD EPYC, Intel Xeon).", "relaxation of the sheet on the film with PET-MAD and D3, 16 runs (163 atoms): 288 to 677 s each on 4 vCPUs (AMD EPYC).", "r²SCAN+rVV10 relaxation of the stack in our DFT code, 16 runs (163 atoms): 70 to 214 s each on 16 vCPUs (AMD EPYC, Intel Xeon)."]}